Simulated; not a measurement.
{"formula": "CaAg2MgF6", "space_group": "P2_1/c", "property": "band gap", "method": {"name": "HSE06, without phonons or spin–orbit coupling, but for the values that name the coupling", "program": "dft", "known_error": "In our tests on ten ionic halides to which it gave 4 to 6 eV, HSE06 was 1.1 to 2.6 eV narrower than the measured band gap."}, "notes": ["Coordinates of k are in the reciprocal axes of the conventional cell."], "structure": {"cell": {"a": 5.703, "b": 5.812, "c": 9.879, "beta": 124.78}, "sites": [["Ag", "4e", 0.2645, 0.0446, 0.7503], ["Ca", "2a", 0, 0, 0], ["Mg", "2d", 0.5, 0, 0.5], ["F", "4e", 0.1645, 0.0345, 0.2668], ["F", "4e", 0.2759, 0.6937, 0.0524], ["F", "4e", 0.3682, 0.2223, 0.0569]], "relaxed_in": "r²SCAN", "starting_structure": "a calculated one from the Alexandria database"}, "values": {"band_gap_eV": 4.29, "gap_type": "indirect", "valence_top_at": "zone-boundary point k = (0.5, 0, 0)", "conduction_bottom_at": "Γ", "least_direct_gap_eV": 4.41, "least_direct_gap_at": "Γ", "band_gap_with_spin_orbit_eV": 4.19}, "ground_state": {"method": "r²SCAN", "program": "dft", "energy_above_hull_meV_per_atom": 37, "band_gap_eV": 2.78, "magnetic_order": "none"}, "notes_on_the_results": {"notes": ["The gap with spin–orbit coupling is HSE06's, less the 0.10 eV that the coupling takes from the gap in r²SCAN on this structure."]}, "run_times": {"this_property": ["HSE06 single point with band energies (20 atoms, 36 k-points, bands at 6 k-points): 37 s on 16 vCPUs (AMD EPYC).", "r²SCAN+SOC single point with band energies (20 atoms, 36 k-points, with a search for the band edges over many further k-points): 22 s on 16 vCPUs (AMD EPYC).", "Together these used 16 vCPU-minutes.", "Of these, the runs added for a study of the band edges with spin–orbit coupling (methods run: r²SCAN+SOC) used 5.9 vCPU-minutes.", "A calculation may also rest on runs that weren't added for it."]}}